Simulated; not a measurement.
{"what": "Modifying a surface, as before an etch: added N, on bare Si(100), with buckled dimers (p(2×2))", "coverage": "4 N atoms in the cell, which is 3.4 per nm², or 1/2 for each (1×1) cell of the unreconstructed face", "series": "The coverage changes, through 2, 4, 8, 12 and 16 in the cell.", "method": "Plane-wave PAW DFT in our DFT code, with a smooth cutoff centred on 570 eV, a Γ-centred 3×3 mesh, a dipole correction, and Gaussian smearing of 0.02 eV, extrapolated to zero. Slabs and gases were relaxed in r²SCAN+rVV10. RPBE, rev-vdW-DF2 and HSE06 are single points on the r²SCAN+rVV10 structures and lattice, and of those only rev-vdW-DF2 has dispersion. The cell keeps the untreated lattice, so a modified layer can be strained. Energies have no zero-point, thermal or spin–orbit terms, and none is a barrier. Each slab's energy had a search for lower electronic states, spin-polarised ones included (a lighter one in HSE06). Each gas is the lowest of a few shapes, in each functional's own lowest spin, which needn't be the measured ground state.", "starting_surface": "H₁₆Si₅₆, over 118.2 Å². The slab was cut from the bulk crystal, with 7 atomic layers and an H-capped back. The lowest 2 layers and their H are held. The p(2×2) buckling stands in for the real face's closely related c(4×2).", "search": "Basin hopping with short anneals, on the learned potentials PET-MAD-XS and PET-MAD-S (1.6), which have no spin, tried 5,105 structures, with the added atoms on the surface, in its bonds and beneath it. From the lowest, 200 more were tried on another learned potential. The lowest structures on like materials were also tried here, first on a learned potential. The surface's own atoms could move, but none was added or lost. A structure didn't count if a molecule had come off, if two like added atoms had bonded, if one lay among the held atoms, or if it stood over 6 Å above the starting top. DFT calculated 14 of them and relaxed 3, with PET-MAD-S choosing the optimiser's steps. The lowest in this cell needn't be the real surface's form, nor one that it can reach.", "known_errors": "This kind's check against measurements passed for structures, and missed for energies and levels. In r²SCAN+rVV10, 25 bond lengths of adatoms on metals, Si and Ge were off by a mean 1.3% (0.03 Å), and the commonest site was right in all 30 layers, though for I on Ni(100) the lowest structure was a rebuilt one, and not the measured overlayer. It overbound H, O, Cl and I on metals by a mean 12% of the bond to the free atom (0.41 eV in 14 cases, against a mark of 8%), and by 28% in the four with a halogen. On those 14, rev-vdW-DF2 erred by 12% and RPBE by 5%. They take the lowest calculated coverage, which can be below the measured one. In r²SCAN+rVV10, eight changes of a work function, ionisation energy or electron affinity were off by a mean 38% (0.51 eV, against a mark of 25%), and 11 of 12 measured signs were right. The largest error was 87% (2.6 eV), for O on diamond, where the search found a rebuilt layer that the real surface needn't have. No binding energy was checked on a semiconductor. Against nine measured enthalpies of reactions among main-group gases, the bare electronic energies were off by a mean 2% (0.16 eV) in r²SCAN+rVV10, 8% in RPBE, 5% in rev-vdW-DF2 and 2% in HSE06. Against four of tungsten's fluorides, which also lack spin–orbit coupling, r²SCAN+rVV10 overbound by a mean 7% (0.9 eV). Removal energies haven't been checked against measurements, and aren't etch rates. They can jump by several eV between coverages, with how well the hole heals. Of about 1,600 whose remaining atoms another calculation also reached, a fifth were over 10% lower with the rest in its lowest known form. RPBE's removal energies can be far below the others'. In one test each on Si, TiN and HfO₂, relaxing the slabs in RPBE at its own volume raised them by 1, 5 and 19% (up to 0.65 eV), which closed under a fifth of that difference. A second search, twice as hard and from another seed, ended over 0.05 eV a cell above or below the first in 3 of 78 plain overlayers, and in 33 of 76 rebuilt layers. Those 33 differed by a median 3% of the mean reaction energy (0.04 eV), and four by over 10%. On the same structures and one k-point, VASP differed from our DFT code by a mean 0.7% in both 173 reaction energies (0.01 eV) and 100 removal energies (0.03 eV). Lower structures can still have been missed. A rebuilt layer's shift of levels depends on the structure that its search ended in, which all the methods share. In 76 such layers a second search moved it by a mean 22% (0.24 eV) in r²SCAN+rVV10, and by up to 2 eV, with a change of sign. It moved 78 plain overlayers' shifts by a mean 4%, and seven of those by 0.05 to 0.5 eV.", "lowest_structure_in_r²SCAN+rVV10": "Back bonds broken in the cell: 6. Added atoms that lie beneath a neighbour: 2.", "reaction_energies_eV (negative is downhill)": [{"reaction": "1/2 N₂(g) → N(surface)", "mean_from_the_starting_surface": {"r²SCAN+rVV10": -1.44, "RPBE": -0.84, "rev-vdW-DF2": -1.3, "HSE06": -1.21}, "methods_on_its_sign": "they agree", "mean_from_2_to_4_in_the_cell": {"r²SCAN+rVV10": -1.61, "RPBE": -0.98, "rev-vdW-DF2": -1.44, "HSE06": -1.37}}, {"reaction": "N(g) → N(surface)", "mean_from_the_starting_surface": {"r²SCAN+rVV10": -6.24, "RPBE": -5.9, "rev-vdW-DF2": -6.45, "HSE06": -6.11}, "methods_on_its_sign": "they agree"}, {"reaction": "NH₃(g) → N(surface) + 3/2 H₂(g)", "mean_from_the_starting_surface": {"r²SCAN+rVV10": -0.45, "RPBE": -0.03, "rev-vdW-DF2": -0.46, "HSE06": -0.1}, "methods_on_its_sign": "too near zero to tell"}], "taking_off_an_atom": {"about": "The energy to take one atom of the surface into the gas, alone or with ligands from within 5 Å. PET-MAD-S ranked up to 12 unlike atoms that have enough within that reach, mostly with only their own and the nearest others, and DFT relaxed what the easiest of those left behind. That had no further search, so each value is an upper bound on its reaction's energy in this cell. A lone atom was taken from a modified site. Bonds and moves are net changes, since a like atom can drop into the hole. Only these products were tried.", "from_this_surface": [{"leaves_as": "Si(g)", "its_unpaired_electrons_in_r²SCAN+rVV10": 2, "energy_eV": {"r²SCAN+rVV10": 5.65, "RPBE": 4.93, "rev-vdW-DF2": 5.43, "HSE06": 5.51}, "methods_on_the_sign": "they agree", "bonds_cut": {"Si–Si": 3}, "net_bonds_gained_by_the_rest": {"Si–Si": 2, "Si–N": -1}, "atoms_tried": 6, "largest_move_of_the_rest_Å": 1.38}], "from_the_starting_surface": [{"leaves_as": "Si(g)", "its_unpaired_electrons_in_r²SCAN+rVV10": 2, "energy_eV": {"r²SCAN+rVV10": 6.2, "RPBE": 5.56, "rev-vdW-DF2": 5.83, "HSE06": 6.2}, "methods_on_the_sign": "they agree", "bonds_cut": {"Si–Si": 3}, "atoms_tried": 4, "largest_move_of_the_rest_Å": 0.83}]}, "the_modified_layer": {"about": "All in r²SCAN+rVV10, as means over each group. For the surface's own atoms, two numbers are the values before and after the modification. Bonds are judged by distance. A back bond joins two of the starting surface's atoms, other than H and terminal groups, and counts as broken once it's 25% longer or another atom has gone into it. ICOHP (more negative for a stronger covalent bond, and not a bond energy) and the bond order ICOBI come from our DFT code's own, still provisional projection, and compare only between bonds of the same elements. Bader's charges are left out where their basins are in doubt. Löwdin's depend on the projection, and show only trends.", "added_atoms": [{"atoms": "2 N, bonded to 3 Si, with at least one of those over 0.6 Å above it", "height_over_those_Å": 0.05, "Bader_charge_e": -2.35, "Löwdin_charge_e": -0.95, "N–Si": {"length_Å": 1.759, "range_Å": [1.73, 1.8], "ICOHP_eV": -7.42, "ICOBI": 0.81}}, {"atoms": "2 N, bonded to 3 Si", "height_over_those_Å": 0.41, "Bader_charge_e": -2.34, "Löwdin_charge_e": -0.92, "N–Si": {"length_Å": 1.77, "range_Å": [1.74, 1.8], "ICOHP_eV": -7.51, "ICOBI": 0.83}}], "lowest_and_highest_added_atom_over_the_starting_top_Å": [-2.53, 0.13], "mean_distance_to_the_nearest_like_added_atom_Å": {"N": 2.49}, "the_surface's_atoms": [{"atoms": "4 Si, bonded to 1 N of the added atoms", "rise_Å": 0.02, "Bader_charge_e": [0.08, 0.73], "change_of_Löwdin_charge_e": 0.5, "back_bonds_an_atom": {"before": 3.8, "kept": 2.8, "broken": 1.0}, "kept_back_bonds": {"to": "Si", "length_Å": [2.366, 2.379], "ICOHP_eV": [-5.28, -5.41], "ICOBI": [0.904, 0.906]}}, {"atoms": "2 Si, bonded to 2 N of the added atoms", "rise_Å": 0.2, "Bader_charge_e": [-0.15, null], "change_of_Löwdin_charge_e": 0.76, "back_bonds_an_atom": {"before": 3.5, "kept": 1.5, "broken": 2.0}, "kept_back_bonds": {"to": "Si", "length_Å": [2.368, 2.315], "ICOHP_eV": [-5.51, -5.97], "ICOBI": [0.99, 0.956]}}, {"atoms": "1 Si, bonded to 4 N of the added atoms", "rise_Å": 0.47, "Bader_charge_e": [0.02, 3.15], "change_of_Löwdin_charge_e": 1.44, "back_bonds_an_atom": {"before": 4.0, "kept": 0.0, "broken": 4.0}}], "broken_back_bonds_in_the_cell": 6}, "levels_eV": {"about": "The edges are the highest filled and lowest empty levels on the mesh, from the vacuum over the top face. The whole slab's are often states of its untreated back, so the upper half's take only levels with a third or more of their weight above about the starting slab's middle, and can jump by 1 eV or more as a level crosses that share. They are a thin slab's, which may be surface states, and aren't the bulk's ionisation energy or electron affinity.", "edges": {"r²SCAN+rVV10": {"before": {"whole_slab": [-5.34, -4.99], "upper_half": [-5.34, -4.99]}, "after": {"whole_slab": [-5.08, -4.4], "upper_half": [-5.08, -4.4]}}, "HSE06": {"before": {"whole_slab": [-5.5, -4.79], "upper_half": [-5.5, -4.79]}, "after": {"whole_slab": [-5.22, -4.2], "upper_half": [-5.22, -4.2]}}}, "rise_of_the_vacuum_level_over_the_held_atoms'_potential": {"r²SCAN+rVV10": -0.16, "RPBE": -0.16, "rev-vdW-DF2": -0.13, "HSE06": -0.16}}, "other_structures": {"others_that_r²SCAN+rVV10_relaxed_to_within_0.01_to_0.2_eV_a_cell": 0}, "structure": {"about": "Relaxed in r²SCAN+rVV10, in Cartesian Å, and without its 40 deepest atoms.", "cell": [[10.872, 0.0, 0.0], [0.0, 10.872, 0.0], [0.0, 0.0, 29.0]], "added": ["N 3.76 1.94 11.35", "N 2.47 10.80 10.66", "N 5.47 10.58 9.79", "N 4.00 1.39 8.69"], "others": ["Si 0.14 2.77 11.37", "Si 5.84 7.54 11.34", "Si 2.04 1.48 11.32", "Si 2.90 5.26 11.25", "Si 10.52 8.67 11.10", "Si 4.35 3.54 10.94", "Si 8.86 10.18 10.66", "Si 7.43 6.06 10.59", "Si 4.05 0.60 10.23", "Si 6.70 9.37 10.18", "Si 9.71 1.35 9.85", "Si 6.53 4.00 9.84", "Si 4.16 6.70 9.83", "Si 9.51 6.92 9.82", "Si 1.40 9.65 9.78", "Si 1.58 3.89 9.75", "Si 8.14 2.69 8.58", "Si 2.78 8.16 8.53", "Si 0.07 5.39 8.52", "Si 8.06 8.24 8.39", "Si 0.06 0.04 8.31", "Si 5.39 5.43 8.30", "Si 2.83 2.58 8.13", "Si 5.21 0.26 8.10", "Si 9.49 4.09 7.15", "Si 1.38 6.80 7.12", "Si 9.53 9.51 7.03", "Si 6.90 1.40 7.01", "Si 6.78 6.81 7.00", "Si 4.04 9.46 6.97", "Si 4.09 4.09 6.89", "Si 1.32 1.36 6.87"]}, "run_times": ["r²SCAN+rVV10 relaxation of the starting surface in our DFT code, with other functionals' single points (72 atoms): 426 s on 16 vCPUs (AMD EPYC).", "r²SCAN+rVV10 relaxations of a gas in our DFT code, with other functionals' single points, 5 runs (1 to 4 atoms): 29 to 470 s each on 8 vCPUs (AMD EPYC, Intel Xeon).", "r²SCAN+rVV10 relaxations with the treatment undone, in our DFT code (72 atoms): 233 s on 16 vCPUs (AMD EPYC 9755).", "r²SCAN+rVV10 relaxations of the surfaces that products leave behind, in our DFT code, with other functionals' single points, 2 runs (71 to 75 atoms): 903 to 1,084 s each on 16 vCPUs (AMD EPYC).", "HSE06 single points in our DFT code, from r²SCAN+rVV10's states (71 atoms): 52 s on one H200.", "basin hopping on the learned potentials PET-MAD-XS and PET-MAD-S (1.6), 2 runs (76 atoms): 789 to 844 s each on 16 vCPUs (AMD EPYC, Intel Xeon).", "random changes to structures, with no calculation: 6 s on 4 vCPUs (Intel Xeon).", "relaxations with a learned potential, and not DFT, 2 runs (76 atoms): 1 to 21 s each on one shared H100.", "r²SCAN+rVV10 relaxations of a coverage's candidates in our DFT code, with other functionals' single points (76 atoms): 1,626 s on 16 vCPUs (AMD EPYC).", "HSE06 single points in our DFT code, from r²SCAN+rVV10's states (76 atoms): 49 s on one H100."]}